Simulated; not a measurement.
{"formula": "Na2CuScF7", "space_group": "Pnma", "property": "magnetic ground state among collinear orders", "method": {"name": "r²SCAN+U (U = 3 eV on Cu)", "program": "dft", "known_error": "It can choose the wrong order, or give one to a crystal that really has none, and on three antiferromagnets of divalent Cu in our tests, r²SCAN with a U made the strongest coupling 1.3 to 1.9 times the measured one. Its competing phases and elements may have used any of our builds. Put on one zero, their energies agreed within 0.13 meV per atom in nine of ten, but about one magnetic run in fifty ended in another state."}, "notes": ["The moments are spins alone, and a site's is that within a sphere whose radius is about 0.4 of its atom's shortest bond.", "A label such as F5 counts that element's sites, in the structure's order.", "In our tests on five chlorides and bromides, the gap in r²SCAN with a U was up to 1.5 eV too narrow. We have tested no fluoride, whose gap may be several eV too narrow."], "caution": "Some of these results are doubtful; see the notes after them.", "values": {"magnetic_order": "antiferromagnetic", "kind_of_order_is_decided_in_this_method": true, "net_moment_μB_per_formula_unit": 0.0, "site_moments_μB": {"Cu": [0.81, -0.81], "F5": [0.05, -0.05]}, "list_of_orders": [{"order": "the ground state's order (spins opposed in all of the Cu–Cu pairs at 3.61 Å, all at 6.31 Å and none at 7.48 Å)", "energy_meV_per_magnetic_atom": -1.6}, {"order": "spins opposed in all of the Cu–Cu pairs at 3.61 Å, half at 6.31 Å and all at 7.48 Å", "energy_meV_per_magnetic_atom": -1.6}, {"order": "spins opposed in all of the Cu–Cu pairs at 3.61 Å, half at 6.31 Å and none at 7.48 Å", "energy_meV_per_magnetic_atom": -1.6}, {"order": "spins opposed in all of the Cu–Cu pairs at 3.61 Å, none at 6.31 Å and none at 7.48 Å", "energy_meV_per_magnetic_atom": -1.5}, {"order": "parallel spins", "energy_meV_per_magnetic_atom": 0}]}, "structure": {"cell": {"a": 10.165, "b": 7.23, "c": 7.484}, "sites": [["Na", "4a", 0, 0, 0], ["Na", "4c", 0.2399, 0.25, 0.2769], ["Cu", "4b", 0, 0, 0.5], ["Sc", "4c", 0.2225, 0.25, 0.7503], ["F", "4c", 0.082, 0.25, 0.5106], ["F", "4c", 0.1431, 0.25, 0.0019], ["F", "4c", 0.3457, 0.25, 0.5421], ["F", "8d", 0.1246, -0.0004, 0.7342], ["F", "8d", 0.1395, 0.5594, 0.3454]], "relaxed_in": "r²SCAN+U (U = 3 eV on Cu)", "starting_structure": "a measured one from the Crystallography Open Database"}, "ground_state": {"method": "r²SCAN+U", "program": "dft", "energy_above_hull_meV_per_atom": 10}, "notes_on_the_results": {"notes": ["By their coarse meshes of k-points, the list's energies can be several meV off.", "The crystal's relaxation moved far from the starting structure.", "Its volume ends 6% smaller than in the measured structure from which it began, which is beyond the usual error.", "Spins are opposed in all of the Cu–Cu pairs at 3.61 Å. The spins form alternating (110) layers, 2.9 Å apart.", "This is the lowest state found from 16 collinear starts. The list's distances and energies, per Cu, are from rougher runs with fewer k-points, on the structure relaxed from parallel spins. With the full k-points, and relaxed only where that promised a gain, this state lies 1.6 meV per Cu below parallel spins. Relaxing this order promised next to no gain, so its structure is the one to which the parallel start relaxed. The list leaves out further states, from −0.8 up.", "The electrons with a U may settle in several states, and this is the lowest that a search found in this cell."]}}